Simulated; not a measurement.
{"formula": "Y2CuSi3", "space_group": "Imm2", "property": "electric field gradients and quadrupole couplings", "method": {"name": "r²SCAN", "program": "dft", "known_error": "In our tests on 74 crystals, 83 quadrupole couplings of various elements lay typically 10% from the measured ones, and within 25% four times in five, though small ones can be far off."}, "notes": ["The gradients are for atoms at rest. Vzz is the tensor's principal value of largest size. A coupling is the size of eQVzz/h, for the isotope's tabulated quadrupole moment Q (Stone, IAEA, INDC(NDS)-0833, 2021). A site's number counts its element's sites in the structure's order."], "caution": "Some of these results are doubtful; see the notes after them.", "structure": {"cell": {"a": 3.98, "b": 4.073, "c": 13.802}, "sites": [["Y", "2a", 0, 0, 0], ["Y", "2b", 0, 0.5, 0.2556], ["Cu", "2a", 0, 0, 0.5895], ["Si", "2a", 0, 0, 0.4261], ["Si", "2b", 0, 0.5, 0.6654], ["Si", "2b", 0, 0.5, 0.8335]], "relaxed_in": "r²SCAN", "starting_structure": "a guess, made by putting other elements into another crystal's structure, and relaxing or resizing it with learned potentials"}, "values": {"sites": {"Y1": {"Vzz_1e21_V_per_m2": 1.54, "asymmetry": 0.5}, "Y2": {"Vzz_1e21_V_per_m2": 1.38, "asymmetry": 0.69}, "Cu": {"Vzz_1e21_V_per_m2": -1.12, "asymmetry": 0.25, "Vzz_axis": "along b", "isotope": "63Cu", "quadrupole_coupling_size_MHz": 5.98, "highest_NQR_line_MHz": 3.02}, "Si1": {"Vzz_1e21_V_per_m2": 2.24, "asymmetry": 0.25}, "Si2": {"Vzz_1e21_V_per_m2": 2.4, "asymmetry": 0.27}, "Si3": {"Vzz_1e21_V_per_m2": 1.77, "asymmetry": 0.91}}}, "ground_state": {"method": "r²SCAN", "program": "dft", "energy_above_hull_meV_per_atom": 31, "magnetic_order": "none"}, "notes_on_the_results": {"notes": ["By Löwdin's projections, Cu's d orbitals hold 9.68 electrons, and dxy + dx²−y² − (dxz + dyz)/2 − dz² is +0.03, with z along the axis of Vzz. These counts move charge from anions to cations, so they compare only between sites with like neighbours, and to about 0.03 electron. A positive imbalance makes Vzz more positive, but uneven p orbitals, which aren't counted, often outweigh it.", "At Y1, Y2, Si1, Si2 and Si3, a coarser mesh of k-points may change the gradient by up to a quarter, or by 0.04 × 10²¹ V/m² where it is small.", "Where the asymmetry is near 1, Vzz's sign and axis say little.", "The remaining notes are on the crystal's structure and ground state.", "The crystal lies 31 meV per atom above another structure of this formula, one from OQMD in space group Fmmm."]}, "run_times": {"this_property": ["r²SCAN single point with electric field gradients (6 atoms, 3,840 k-points): 46 s on 16 vCPUs (Intel Xeon).", "r²SCAN single point with electric field gradients (6 atoms, 1,728 k-points): 62 s on 4 vCPUs (Intel Xeon).", "r²SCAN single point (6 atoms, 800 k-points): 44 s on 4 vCPUs (Intel Xeon).", "Together these used 19 vCPU-minutes."]}}